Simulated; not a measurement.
{"formula": "Sr6Sn2N", "space_group": "Fm-3m", "property": "Mössbauer parameters", "of": {"nucleus": "119Sn"}, "method": {"name": "r²SCAN", "program": "dft", "known_error": "In our tests its isomer shifts missed 27 measured ones by 0.12 mm/s on average, and its splittings were typically a quarter off, and too large for tin(II)."}, "notes": ["The parameters are for atoms at rest. Velocities are for the γ ray of 23.87 keV.", "The hyperfine field rests on the calculated magnetic order, leaves out its orbital and dipolar parts, and isn't given as a value. At Sb in Pd₂MnSb it was 15% too large (Phys. Rev. C 13, OSTI 7362589).", "The isomer shift is against CaSnO₃ or SnO₂, from the density at the nucleus by a straight line that is fitted to the measured shifts of 27 sites. How well it ranks similar crystals hasn't been tested.", "The values leave out spin–orbit coupling.", "The remaining notes are on the crystal's structure and ground state.", "r²SCAN can choose the wrong magnetic order, or give one to a crystal that really has none."], "caution": "The crystal's structure or ground state is in some doubt; see the notes after the results.", "structure": {"cell": {"a": 10.568}, "sites": [["Sr", "24e", 0.2391, 0, 0], ["Sn", "8c", 0.25, 0.25, 0.25], ["N", "4a", 0, 0, 0]], "relaxed_in": "r²SCAN", "starting_structure": "a calculated one from the Alexandria database"}, "values": {"sites": {"Sn": {"isomer_shift_mm_per_s": 1.78, "quadrupole_splitting_mm_per_s": 0, "contact_hyperfine_field_T": null}}}, "ground_state": {"method": "r²SCAN", "program": "dft", "energy_above_hull_meV_per_atom": 0, "magnetic_order": "ferromagnetic", "kind_of_order_is_decided_in_this_method": false}, "notes_on_the_results": {"notes": ["At Sn the calculation gives a contact hyperfine field of +1.4 T, counted as positive along the crystal's net spin moment.", "By Löwdin's projections, Sn's valence shell holds 1.33 s and 3.30 p electrons. These counts move charge from anions to cations, so they compare only between sites with like neighbours, and to about 0.03 electron. In a few test crystals an s electron was worth about +3.6 mm/s of shift, and a p electron −0.4.", "The remaining notes are on the crystal's structure and ground state.", "In r²SCAN, a gap as narrow as this crystal's is often half the real one, or less."]}, "run_times": {"this_property": ["r²SCAN single point with electric field gradients, 2 runs (9 atoms, spin-polarised): 20 s (9×9×9 k-mesh) and 23 s (11×11×11 k-mesh) on 16 vCPUs (AMD EPYC).", "r²SCAN single point (9 atoms, 7×7×7 k-mesh, spin-polarised): 28 s on 4 vCPUs (AMD EPYC).", "Together these used 13 vCPU-minutes."]}}